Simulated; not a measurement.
{"material": "amorphous SiO₂/largely crystalline HfO₂ with an oxide layer of 75% Mg and 25% Pr", "family": "dipole layers between amorphous silica and largely crystalline hafnia", "design": {"dopant": "Mg", "codopant": "Pr", "share": 25}, "added_cations_1e14_per_cm2": {"Mg": 5.44, "Pr": 1.81}, "method": "Learned potentials made this structure. NEP89 quenched the two films, and PET-MAD relaxed them, and then, with every mass set to 25 u, melted the middle of the stack at 5000 K, held it at 3200 K for 4.5 ps, cooled it to 1400 K in 9 ps and then to 100 K, and relaxed it. r²SCAN in our DFT code at 500 eV (PAW, Γ point, dipole correction) then relaxed it for up to 12 steps, towards 0.12 eV/Å. Atoms tagged 0 stayed where the potentials put them, and those tagged 2 moved as one body. The undoped stacks' and crystalline oxides' values were calculated beforehand in our DFT code, with the same PAW files. A threshold shift is the vacuum step of a blank, which is the same stack with a layer of HfO₂, less this stack's. The learned potential is poor for open 4f shells, so it melted La in place of Pr, and only the DFT relaxation tells the two apart. There Pr is trivalent, with its 4f electrons held in the core, so their levels are left out of the gap.", "check_against_measurements": "This method missed its check: for six elements, differences between mean shifts were 0.32 V off, where 0.25 was allowed and predicting no change gives 0.44. That supports a large change's direction, and not its size. The other quantities are unchecked. No measured shift was compared for Pr.", "limits": "There is no silicon channel, gate metal or fixed charge, and the layer was put at the interface by hand. The potentials have no explicit long-range electrostatics. PET-MAD's energies favour large dipoles more than r²SCAN's do, so it probably exaggerates differences between layers. The slab's free faces can set its gap. The melt's height is fixed by an assumed volume for each oxide, which the added thickness mostly repeats.", "note": "This is one small glass. Its step scatters from glass to glass by 0.6 to 1.2 V, depending on the layer, so only the mean of many is a prediction. A state's shares are as our DFT code divides it among the atoms, and another division would give other shares.", "caution": "Some of these results are doubtful; see the notes after them.", "zero_of_the_shifts": "The blank only adds HfO₂ to HfO₂, which should shift nothing, yet its vacuum step lies 0.26 ± 0.05 V from that of the stack with no layer, for an unknown cause. So the zero of these shifts is unsure by about that much, and those from the blank were mostly more negative than the measured ones.", "threshold_shift_of_all_cells_V": {"mean": -0.412, "standard_error": 0.072, "cells": 128, "mean_from_the_stack_with_no_layer": -0.147}, "r2SCAN": {"vacuum_step_hafnia_less_silica_eV": -1.044, "slab_gap_eV": 4.019, "highest_filled_state_shares": {"O": 0.94, "Si": 0.03, "Hf": 0.02, "Pr": 0.0, "Mg": 0.02}, "lowest_empty_state_shares": {"O": 0.39, "Si": 0.0, "Hf": 0.61, "Pr": 0.0, "Mg": 0.0}, "threshold_shift_V": 0.296, "largest_force_left_eV_per_angstrom": 0.119, "dopants": {"Mg": {"effective_coordination_number": 4.3, "oxygen_bond_angstrom": 2.003, "share_of_its_oxygens_on_Si": 0.42, "share_of_its_oxygens_on_Hf": 0.69}, "Pr": {"effective_coordination_number": 6.26, "oxygen_bond_angstrom": 2.464, "share_of_its_oxygens_on_Si": 0.8, "share_of_its_oxygens_on_Hf": 0.33}}, "Si_O_Si_bridges": 40, "oxygens_on_one_Si": 16, "O_O_bonds": 0}, "structure_from_the_learned_potentials": {"cell_angstrom": [10.5, 10.5, 28.0], "elements": "O Si Si O Si Si O O O O O O O O Si Si O Si O O Si O Si O O O O O O O O O Si Si Si Si O Si O O O O O O O O O Si Si Si O O Si O Si Si Si O O Si O Si O O O O O O O O Si O O O O Hf O Hf Hf O O Hf O O Hf O O O O O O O O O Hf O O O O Hf Hf O Hf Hf Hf O O Hf O Hf O O Hf Hf Hf O Hf O Hf Hf O Hf O O O O O O O O O O O O Hf O O Hf O O Hf Hf O O Pr O O Mg Mg O O O O Mg Pr O Mg O Mg Mg O", "tags": "00111101010010011110101010000111100000111001111110000100010111100000100121211221211121122222111212121221122221222221121211111112212111122221121211111111111111111", "positions_angstrom": [[3.792, 8.636, 7.49], [7.759, 6.128, 5.757], [8.556, 1.111, 8.505], [5.742, 0.246, 10.324], [10.163, 8.93, 8.514], [0.943, 6.095, 13.393], [2.529, 9.743, 5.561], [4.065, 4.981, 9.657], [0.84, 8.974, 7.364], [9.598, 7.453, 8.506], [9.82, 1.981, 7.893], [0.315, 0.647, 5.873], [0.146, 9.315, 10.009], [5.934, 2.507, 5.467], [5.158, 8.145, 8.232], [9.735, 9.216, 11.364], [9.697, 2.694, 12.886], [3.16, 1.201, 8.893], [8.767, 7.854, 11.268], [5.305, 6.587, 7.849], [10.228, 3.416, 14.186], [7.894, 6.068, 7.368], [6.819, 6.21, 13.457], [7.062, 10.428, 5.421], [7.811, 5.642, 12.27], [6.581, 5.103, 5.309], [7.075, 1.338, 7.619], [5.059, 8.904, 5.184], [7.426, 7.683, 5.348], [4.956, 8.387, 9.797], [8.655, 10.387, 11.591], [3.859, 3.736, 12.022], [9.022, 6.229, 11.37], [0.003, 4.905, 5.896], [1.467, 10.311, 6.646], [2.9, 5.617, 5.69], [6.392, 8.9, 7.489], [5.436, 4.038, 5.774], [4.314, 9.386, 12.127], [5.794, 7.27, 12.835], [5.534, 2.885, 10.09], [0.161, 3.307, 5.743], [8.515, 2.015, 5.57], [6.102, 5.031, 14.34], [7.706, 6.899, 14.667], [7.732, 1.669, 9.79], [2.928, 2.572, 9.735], [5.937, 1.576, 14.678], [5.961, 1.537, 9.298], [7.073, 1.446, 6.001], [10.377, 5.223, 7.495], [4.625, 1.343, 8.198], [3.629, 8.592, 5.854], [8.942, 5.443, 9.9], [6.535, 8.962, 5.85], [9.963, 1.967, 6.273], [4.356, 5.309, 8.114], [0.984, 4.528, 13.906], [9.2, 5.596, 5.175], [4.064, 3.545, 10.463], [3.155, 10.435, 9.923], [4.449, 9.74, 10.586], [8.978, 10.073, 8.266], [1.372, 5.433, 5.222], [4.016, 4.548, 5.103], [2.956, 5.472, 7.316], [5.168, 4.098, 7.39], [2.117, 0.875, 7.72], [9.451, 3.591, 17.409], [3.246, 7.139, 5.283], [9.157, 5.873, 8.348], [4.714, 2.537, 15.195], [4.356, 7.352, 22.897], [4.389, 3.741, 19.1], [0.859, 10.167, 22.852], [6.249, 10.271, 18.776], [1.642, 10.023, 14.898], [0.858, 3.547, 21.362], [4.359, 8.798, 21.375], [0.477, 2.464, 15.284], [6.11, 4.962, 20.88], [2.598, 4.845, 18.532], [6.18, 6.627, 17.341], [6.487, 4.045, 17.082], [4.357, 3.546, 21.364], [7.974, 0.974, 19.168], [9.683, 8.944, 16.98], [6.11, 10.212, 20.89], [0.857, 4.912, 22.837], [7.856, 10.166, 22.851], [7.86, 4.913, 22.837], [2.608, 4.96, 20.881], [8.729, 6.177, 17.462], [7.953, 8.898, 19.253], [7.678, 2.375, 17.706], [7.855, 2.108, 22.893], [6.73, 9.494, 17.02], [7.855, 7.353, 22.895], [0.953, 0.846, 18.54], [6.107, 6.208, 22.467], [7.686, 5.261, 15.881], [4.356, 2.106, 22.895], [0.858, 8.8, 21.377], [0.599, 2.402, 17.253], [5.889, 5.073, 18.767], [2.608, 2.432, 21.08], [9.608, 7.686, 21.085], [7.858, 8.799, 21.376], [9.606, 10.212, 20.895], [4.234, 7.2, 17.034], [6.107, 7.685, 21.084], [2.607, 10.213, 20.892], [9.607, 6.207, 22.467], [9.606, 0.965, 22.476], [2.607, 6.208, 22.467], [0.81, 8.927, 19.244], [9.726, 5.012, 18.776], [0.858, 2.108, 22.892], [9.613, 10.247, 18.708], [6.107, 0.961, 22.474], [0.349, 7.071, 14.572], [2.544, 10.017, 18.746], [0.931, 6.065, 18.329], [4.433, 9.276, 19.196], [0.831, 3.686, 19.206], [2.449, 3.257, 17.242], [9.325, 1.079, 17.132], [9.607, 2.433, 21.081], [4.362, 10.164, 22.849], [8.628, 9.698, 14.358], [4.359, 4.912, 22.837], [4.13, 8.09, 15.156], [3.312, 5.591, 16.555], [2.509, 6.426, 13.152], [10.474, 9.022, 14.507], [9.608, 4.96, 20.879], [6.106, 2.433, 21.081], [7.856, 3.548, 21.362], [2.608, 7.686, 21.085], [5.801, 1.572, 18.107], [3.446, 9.932, 15.574], [2.608, 0.963, 22.475], [7.762, 3.984, 19.27], [0.858, 7.353, 22.896], [6.767, 9.531, 12.915], [9.019, 4.291, 14.882], [5.2, 0.084, 14.704], [8.125, 10.458, 15.999], [4.266, 2.405, 17.232], [3.386, 0.573, 17.22], [0.267, 9.07, 12.58], [7.165, 1.675, 15.769], [2.597, 8.573, 17.252], [8.272, 1.8, 12.042], [3.645, 4.366, 14.179], [10.479, 6.062, 12.059], [3.922, 7.74, 13.133], [6.649, 1.523, 13.205], [7.828, 7.928, 17.468], [0.702, 7.8, 17.572], [4.134, 6.274, 18.893]]}, "structure_after_r2SCAN": {"cell_angstrom": [10.5, 10.5, 28.0], "elements": "O Si Si O Si Si O O O O O O O O Si Si O Si O O Si O Si O O O O O O O O O Si Si Si Si O Si O O O O O O O O O Si Si Si O O Si O Si Si Si O O Si O Si O O O O O O O O Si O O O O Hf O Hf Hf O O Hf O O Hf O O O O O O O O O Hf O O O O Hf Hf O Hf Hf Hf O O Hf O Hf O O Hf Hf Hf O Hf O Hf Hf O Hf O O O O O O O O O O O O Hf O O Hf O O Hf Hf O O Pr O O Mg Mg O O O O Mg Pr O Mg O Mg Mg O", "tags": "00111101010010011110101010000111100000111001111110000100010111100000100121211221211121122222111212121221122221222221121211111112212111122221121211111111111111111", "positions_angstrom": [[3.792, 8.636, 7.49], [7.759, 6.128, 5.757], [8.568, 1.092, 8.497], [5.745, 0.195, 10.298], [10.178, 8.902, 8.494], [1.172, 5.912, 13.3], [2.529, 9.743, 5.561], [4.082, 4.983, 9.658], [0.84, 8.974, 7.364], [9.548, 7.458, 8.47], [9.82, 1.981, 7.893], [0.315, 0.647, 5.873], [0.315, 9.185, 9.934], [5.934, 2.507, 5.467], [5.158, 8.145, 8.232], [9.963, 9.088, 11.314], [9.996, 2.617, 12.415], [3.159, 1.206, 8.888], [8.923, 7.756, 11.261], [5.305, 6.587, 7.849], [10.445, 3.152, 13.826], [7.894, 6.068, 7.368], [6.973, 6.071, 13.354], [7.062, 10.428, 5.421], [7.997, 5.476, 12.218], [6.581, 5.103, 5.309], [7.075, 1.338, 7.619], [5.059, 8.904, 5.184], [7.426, 7.683, 5.348], [4.954, 8.37, 9.795], [8.916, 10.304, 11.395], [3.88, 3.62, 11.981], [9.184, 6.124, 11.353], [0.003, 4.905, 5.896], [1.467, 10.311, 6.646], [2.9, 5.617, 5.69], [6.392, 8.9, 7.489], [5.436, 4.038, 5.774], [4.333, 9.261, 12.107], [6.073, 7.179, 12.64], [5.55, 2.876, 10.048], [0.161, 3.307, 5.743], [8.515, 2.015, 5.57], [6.17, 4.862, 14.116], [7.886, 6.596, 14.625], [7.741, 1.63, 9.782], [2.92, 2.591, 9.684], [6.176, 1.303, 14.323], [5.957, 1.515, 9.292], [7.073, 1.446, 6.001], [10.377, 5.223, 7.495], [4.625, 1.343, 8.198], [3.629, 8.592, 5.854], [9.046, 5.386, 9.875], [6.535, 8.962, 5.85], [9.963, 1.967, 6.273], [4.356, 5.309, 8.114], [1.157, 4.338, 13.798], [9.2, 5.596, 5.175], [4.072, 3.524, 10.428], [3.155, 10.45, 9.938], [4.423, 9.714, 10.588], [9.004, 10.061, 8.28], [1.372, 5.433, 5.222], [4.016, 4.548, 5.103], [2.956, 5.472, 7.316], [5.168, 4.098, 7.39], [2.117, 0.875, 7.72], [9.768, 3.017, 16.99], [3.246, 7.139, 5.283], [9.157, 5.873, 8.348], [4.934, 2.184, 14.879], [4.646, 6.708, 22.436], [4.638, 3.167, 18.644], [1.149, 9.522, 22.391], [6.543, 9.699, 18.348], [1.879, 9.821, 14.728], [1.148, 2.902, 20.901], [4.649, 8.153, 20.914], [0.67, 2.07, 14.808], [6.4, 4.317, 20.42], [2.863, 4.354, 18.09], [6.444, 6.117, 17.023], [6.695, 3.512, 16.733], [4.647, 2.901, 20.903], [8.283, 0.385, 18.739], [9.963, 8.404, 16.526], [6.4, 9.567, 20.43], [1.147, 4.267, 22.376], [8.146, 9.521, 22.391], [8.15, 4.268, 22.376], [2.898, 4.316, 20.42], [8.97, 5.608, 17.101], [8.23, 8.31, 18.772], [7.986, 1.848, 17.342], [8.145, 1.464, 22.432], [6.928, 8.94, 16.585], [8.145, 6.708, 22.435], [1.22, 0.286, 18.05], [6.397, 5.563, 22.006], [7.812, 4.778, 15.573], [4.646, 1.462, 22.434], [1.148, 8.155, 20.916], [0.896, 1.862, 16.762], [6.134, 4.553, 18.379], [2.898, 1.787, 20.619], [9.898, 7.041, 20.625], [8.148, 8.155, 20.915], [9.896, 9.567, 20.435], [4.555, 6.909, 16.848], [6.397, 7.04, 20.623], [2.897, 9.568, 20.432], [9.897, 5.562, 22.006], [9.896, 0.32, 22.015], [2.897, 5.563, 22.006], [1.069, 8.34, 18.784], [10.018, 4.443, 18.34], [1.148, 1.464, 22.431], [9.899, 9.648, 18.239], [6.397, 0.316, 22.013], [0.669, 6.879, 14.541], [2.768, 9.472, 18.309], [1.182, 5.527, 17.918], [4.72, 8.561, 18.645], [1.154, 3.098, 18.737], [2.729, 2.834, 16.672], [9.577, 0.5, 16.646], [9.897, 1.788, 20.621], [4.652, 9.52, 22.388], [8.796, 9.345, 13.978], [4.649, 4.267, 22.377], [4.465, 7.761, 14.93], [3.523, 5.331, 16.28], [2.729, 6.186, 13.024], [10.676, 8.834, 14.4], [9.898, 4.316, 20.419], [6.396, 1.788, 20.62], [8.146, 2.903, 20.902], [2.898, 7.042, 20.624], [6.12, 1.013, 17.716], [3.756, 9.594, 15.187], [2.898, 0.318, 22.014], [8.064, 3.384, 18.839], [1.148, 6.708, 22.435], [6.973, 9.394, 12.464], [9.166, 3.879, 14.544], [5.572, -0.239, 14.38], [8.133, 10.055, 15.561], [4.583, 1.934, 16.913], [3.728, 0.103, 16.894], [0.539, 8.857, 12.466], [7.43, 1.36, 15.379], [2.797, 8.129, 16.818], [8.473, 1.711, 11.787], [3.689, 4.04, 14.187], [10.65, 5.954, 12.016], [4.17, 7.444, 12.922], [6.841, 1.363, 12.849], [8.114, 7.391, 16.878], [1.003, 7.165, 16.916], [4.419, 5.721, 18.577]]}, "notes_on_the_results": {"known_limit": "Where our DFT code holds a lanthanide's 4f shell in the core, it uses pslibrary's PAW files with an added f projector. That projector was set by agreement with VASP, so a repeat in VASP isn't wholly independent. "}, "run_times": ["melt and quench of 2 cells with the learned potential PET-MAD, 64 runs (161 atoms): 2,188 to 4,863 s each on 4 vCPUs (AMD EPYC, Intel Xeon).", "r²SCAN relaxation in our DFT code, 128 runs (161 atoms): 121 to 919 s each on 16 vCPUs (AMD EPYC, Intel Xeon).", "HSE06 single point in our DFT code, 4 runs (161 atoms): 596 to 662 s each on 16 vCPUs (AMD EPYC)."]}